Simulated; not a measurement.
{"formula": "Na3Tl3CoF8", "space_group": "R-3m", "property": "band gap", "method": {"name": "HSE06, without phonons or spin–orbit coupling, but for the values that name the coupling", "program": "dft", "known_error": "In our tests on 44 magnetic insulators of 3d metals, HSE06 missed the measured gap, mostly an edge of absorption, by 0.7 eV on average, and was usually too wide."}, "notes": ["The least direct gap is taken within one spin.", "That is with the moments along c, and is only an estimate, since a magnet's band edges may be other states in the two methods.", "Coordinates of k are in the reciprocal axes of the conventional cell.", "The remaining notes are on the crystal's structure and ground state.", "r²SCAN+U can choose the wrong magnetic order, or give one to a crystal that really has none."], "caution": "Some of these results are doubtful; see the notes after them.", "structure": {"cell": {"a": 6.77, "c": 18.831}, "sites": [["Na", "9d", 0.5, 0, 0.5], ["Tl", "9e", 0.5, 0, 0], ["Co", "3b", 0, 0, 0.5], ["F", "6c", 0, 0, 0.2309], ["F", "18h", 0.1484, 0.8516, 0.5595]], "relaxed_in": "r²SCAN+U (U = 2.3 eV on Co)", "starting_structure": "a calculated one from the Alexandria database"}, "values": {"band_gap_eV": 2.49, "gap_type": "between opposite spins", "valence_top_at": "zone-boundary point k = (0.5, 0, 0.5)", "conduction_bottom_at": "Γ", "least_direct_gap_eV": 2.52, "least_direct_gap_at": "Γ", "band_gap_with_spin_orbit_eV": 2.33, "sizes_of_the_largest_moments_within_atomic_spheres_μB": {"Co": 2.66}}, "ground_state": {"method": "r²SCAN+U", "program": "dft", "energy_above_hull_meV_per_atom": 55, "band_gap_eV": 2.01, "band_gap_with_spin_orbit_eV": 1.85, "magnetic_order": "ferromagnetic", "kind_of_order_is_decided_in_this_method": false}, "notes_on_the_results": {"notes": ["Those differ slightly, which adds to the error of any difference between the runs, and can by itself fail a check.", "The valence top is in the minority spin, and the conduction bottom in the other.", "The gap with spin–orbit coupling is HSE06's, less the 0.16 eV that the coupling takes from the gap in r²SCAN+U on this structure.", "The remaining notes are on the crystal's structure and ground state.", "The magnetic order is undecided, since the lowest states are too close to rank with confidence."]}, "run_times": {"this_property": ["HSE06 single point with band energies (15 atoms, 3×3×3 k-mesh, bands at 3 k-points, spin-polarised): 2.0 min on 16 vCPUs (Intel Xeon).", "PBEsol+U single point (15 atoms, 16 k-points, spin-polarised): 14 s on 4 vCPUs (Intel Xeon).", "PBEsol+U search for the lowest filling of the orbitals (15 atoms, 16 k-points, spin-polarised, light settings): 97 s on 4 vCPUs (Intel Xeon).", "PBEsol+U single point, 5 runs (15 atoms, 16 k-points, spin-polarised): 9 to 18 s each on 4 vCPUs (Intel Xeon), summing to 72 s.", "HSE06 single point with band energies (15 atoms, 3×3×3 k-mesh, bands at 3 k-points, spin-polarised): 61 s on 16 vCPUs (Intel Xeon).", "Together these used 60 vCPU-minutes."]}}